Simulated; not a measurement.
{"formula": "Sr2ZnGe2OS6", "space_group": "P-42_1m", "property": "pair of antisites", "of": {"defect": "Ge and Zn on each other's sites", "charge": 0}, "method": {"name": "r²SCAN supercell, relaxed in a fixed cell", "program": "dft", "known_error": "It wasn't checked against measurement; in our tests larger cells changed it by up to 0.52 eV, and may change it by more where the two atoms aren't neighbours or leave their sites."}, "notes": ["Two nearby atoms of unlike elements, from among Ge, Sr and Zn, were exchanged in a supercell of 72 atoms that repeats every 11.3 Å, and all atoms were relaxed in the fixed cell.", "Only the neutral defect was calculated, though in a crystal with a gap a charged one may cost less.", "The remaining notes are on the crystal's structure and ground state.", "The gap in r²SCAN is typically 20 to 30% too narrow, by our tests."], "values": {"energy_to_exchange_two_nearby_atoms_eV": 1.65}, "structure": {"cell": {"a": 9.443, "c": 6.205}, "sites": [["Sr", "4e", 0.1584, 0.6584, 0.4998], ["Zn", "2a", 0, 0, 0], ["Ge", "4e", 0.3735, 0.8735, 0.0768], ["O", "2c", 0, 0.5, 0.8047], ["S", "4e", 0.3658, 0.8658, 0.7306], ["S", "8f", 0.0625, 0.1759, 0.7568]], "relaxed_in": "r²SCAN", "starting_structure": "a measured one from the Crystallography Open Database"}, "ground_state": {"method": "r²SCAN", "program": "dft", "energy_above_hull_meV_per_atom": 0, "magnetic_order": "none"}, "notes_on_the_results": {"notes": ["The cheapest pair is Ge–Zn (3.75 Å), whose exchange takes 1.65 eV.", "The mean distance to the atoms that were nearest to each site goes from 1.84 to 2.02 Å with Zn on Ge's site (1 O) and from 2.32 to 2.23 Å with Ge on Zn's site (4 S).", "The crystal's gap in r²SCAN is 2.87 eV, and the swap leaves 4.0 electrons in it, about 0.4 eV above the valence band. Its empty levels lie down to about 0.3 eV under the conduction band, and further filled levels lie up to about 0.2 eV above the valence band.", "A learned potential (PET-OMat) gave DFT its first guesses, and found no other low minimum by pushing the atoms around this pair, leaving aside any in which it goes back. Also relaxed: Sr–Zn (4.72 Å), 1.22 eV higher. Further pairs were relaxed only with that potential, which puts Ge–Sr (3.89 Å) and Ge–Sr (3.77 Å) higher, though it can misrank them."]}, "run_times": {"this_property": ["The learned potential PET-OMat, relaxations of a supercell with an antisite pair (72 atoms, 4 defect positions): 72 s on 16 vCPUs (AMD EPYC).", "r²SCAN relaxation in a fixed cell, 3 runs (72 atoms, 4 k-points): from 25 s (6 steps) to 31 s (7 steps) on 16 vCPUs (AMD EPYC), summing to 81 s.", "r²SCAN single point, 5 runs (72 atoms): from 30 s (4 k-points, spin-polarised) to 39 s (12 k-points) on 16 vCPUs, summing to 2.9 min.", "r²SCAN single point, 2 runs (24 atoms): 22 s (12 k-points) and 34 s (36 k-points) on 4 vCPUs (AMD EPYC).", "Together these used 91 vCPU-minutes.", "Its runs, timed or not, include those on the perfect crystal."]}}